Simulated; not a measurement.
{"material": "amorphous Al₇₃Ta₂₇ oxide", "nominal_atomic_percent": {"Al": 26.35, "O": 63.9, "Ta": 9.75}, "how_its_cells_were_made": "The learned potential PET-MAD-S 1.6 cooled 6 melts of about 100 atoms (starting temperature 3700 to 4300 K) at 82 to 95 K/ps, with its pressure corrected to DFT's, to 45% of their starting temperature, and then to 300 K in a few ps. VASP, in r²SCAN+rVV10 without spin, then relaxed each glass's atoms and volume at 0 K. Springs kept the hot anions from pairing. So fast a quench leaves more disorder than a real glass has, and the composition may really crystallise or unmix.", "cell": "Number 6 of 6. One cell's values scatter about the glass's.", "atoms_in_the_cell": {"Al": 27, "O": 63, "Ta": 9}, "structure": {"method": "A learned potential's quench, last relaxed in r²SCAN+rVV10 by our DFT code.", "cubic_cell_side_angstrom": 10.474, "positions_angstrom": {"Al": [[8.05, 6.33, 6.47], [8.84, 1.66, 4.49], [4.68, 7.34, 10.44], [10.34, 3.06, 6.7], [5.59, 1.67, 9.97], [7.17, 8.85, 8.42], [8.67, 7.47, 3.67], [0.98, 3.26, 0.83], [1.75, 4.18, 8.39], [7.22, 5.78, 10.03], [2.92, 2.06, 6.27], [9.47, 4.64, 3.99], [0.77, 8.06, 5.34], [9.84, 0.91, 2.07], [7.95, 9.13, 1.09], [0.71, 0.59, 5.12], [3.69, 4.12, 0.36], [6.03, 2.85, 4.72], [3.32, 9.85, 5.51], [6.39, 1.27, 2.13], [9.39, 5.54, 1.15], [8.82, 3.93, 8.62], [0.65, 9.12, 0.45], [4.09, 9.63, 8.11], [8.39, 3.0, 1.22], [8.45, 9.32, 5.92], [7.4, 1.46, 7.11]], "O": [[0.74, 4.74, 3.75], [3.62, 8.51, 9.59], [8.6, 6.0, 4.79], [4.75, 8.52, 1.39], [1.57, 7.91, 1.39], [4.33, 5.64, 8.28], [9.07, 5.45, 7.64], [5.56, 8.66, 7.7], [5.44, 3.45, 6.22], [3.21, 3.33, 4.72], [6.89, 4.61, 8.66], [8.88, 6.58, 10.23], [0.53, 7.38, 6.88], [0.1, 8.5, 9.43], [0.14, 3.45, 8.46], [9.42, 0.37, 5.62], [7.53, 9.52, 9.97], [1.85, 10.36, 0.16], [1.94, 2.5, 2.07], [3.21, 3.3, 7.6], [3.64, 6.05, 5.69], [1.25, 5.84, 8.93], [8.65, 2.61, 7.46], [1.56, 9.57, 5.32], [2.21, 3.61, 10.09], [6.15, 2.0, 8.26], [2.88, 1.02, 4.67], [6.56, 5.31, 1.17], [9.47, 3.25, 5.07], [1.58, 6.99, 4.27], [4.28, 3.53, 1.94], [3.07, 5.5, 2.97], [6.24, 4.24, 3.71], [4.73, 1.14, 1.17], [9.89, 6.67, 2.54], [6.24, 7.17, 9.63], [3.07, 10.46, 2.42], [8.21, 1.67, 2.73], [8.37, 7.91, 7.28], [7.25, 1.75, 5.33], [10.02, 2.22, 0.91], [9.67, 9.77, 1.37], [4.62, 9.35, 4.41], [7.26, 8.6, 4.66], [8.66, 4.19, 10.38], [1.11, 1.83, 6.32], [4.07, 5.82, 0.63], [6.77, 10.05, 2.18], [4.57, 0.27, 9.47], [0.05, 1.15, 3.6], [7.56, 10.21, 7.24], [0.65, 5.01, 1.14], [6.3, 6.33, 6.4], [3.66, 0.5, 6.92], [7.65, 7.8, 2.24], [5.37, 1.73, 3.53], [9.66, 8.45, 4.76], [1.21, 4.48, 6.42], [6.97, 2.08, 0.64], [5.36, 6.84, 3.41], [8.81, 4.31, 2.39], [4.79, 3.26, 9.82], [3.39, 8.47, 6.77]], "Ta": [[4.67, 6.97, 6.99], [3.63, 9.99, 0.6], [1.43, 6.35, 2.42], [5.24, 5.18, 2.47], [3.42, 1.77, 2.92], [10.31, 6.92, 8.51], [2.29, 4.96, 4.93], [5.22, 3.84, 8.0], [5.88, 8.62, 3.3]]}}, "density": {"method": "The volume that VASP's r²SCAN+rVV10 gave after the learned potential's quench.", "known_error": "It was 4% from the measured density (root mean square) in 45 oxide glasses and dense films.", "g_per_cm3": 4.86}, "thermal_conductivity": {"method": "Calculated by the harmonic theory of Allen and Feldman, in r²SCAN+rVV10 without spin, by our plane-wave PAW DFT code. That relaxed the cell's atoms again at its volume, to 0.003 eV/Å, and found its force constants by perturbation theory, at 500 eV and Γ. They were interpolated to 4×4×4 wavevectors, with the long-ranged forces of the Born charges. A mode's diffusivity sums its couplings to the others by the heat flux, and we gave that sum's delta function a Gaussian's standard deviation of 1.4 meV, which is four spacings of the lower half of the modes. The modes have Bose–Einstein statistics, and the structure is frozen at every temperature. Anharmonicity, the long free paths of sound waves, any electrons' heat and a film's interfaces are left out.", "known_error": "It usually reads low, and it failed its check on films. For about 55 bulk oxide glasses at room temperature, it gave a median 0.8 of the measured value, and 0.65 to 1.1 for eight in ten. About a quarter of those were measured as diffusivities, which we multiplied by our own heat capacities. For 19 oxide and nitride films the median was 0.8 too, but that range was 0.5 to 1.6, and it predicted the changes between one laboratory's films no better than assuming none. In–Zn and In–Ga–Zn oxides read 0.45 to 0.75, and no oxide of Hf or Zr could be checked. Other temperatures are nearly unchecked, and the cold values can be much lower still, as Si₃N₄'s was at 100 K.", "at_300_k_w_per_m_k": 1.03, "along_x_y_and_z_at_300_k_w_per_m_k": [0.964, 1.01, 1.12], "by_temperature_w_per_m_k": {"100 K": 0.41, "150 K": 0.631, "200 K": 0.803, "250 K": 0.932, "300 K": 1.03, "400 K": 1.16, "500 K": 1.23, "600 K": 1.27}}, "dielectric_response": {"method": "Perturbation theory in r²SCAN+rVV10 by our DFT code, on a shifted 2×2×2 mesh, with the ions' part from the harmonic modes at Γ. One soft mode can dominate that part in a cell.", "known_error": "These weren't themselves checked against measurements. In 356 oxide cells both constants were a median 2% above those of a method in VASP, whose static constant erred by about 25% against measured oxides. That one was 1.6 to 1.8 times too high for five of nine films with much La or Zr, and only 0.4 to 0.6 of the four highest measured constants, those of Nb₂O₅, SrTa₂O₆, LaLuO₃ and a bismuth borate.", "electronic_dielectric_constant": 3.26, "static_dielectric_constant": 10.7, "mean_born_charges_e": {"Al": 2.95, "O": -2.01, "Ta": 5.25}}, "run_times": ["r²SCAN+rVV10 relaxation, perturbation theory with a field and Allen–Feldman sums in our DFT code (99 atoms): 388 s on 16 vCPUs (AMD EPYC)."]}